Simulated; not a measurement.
{"formula": "YCrPaO6", "space_group": "P312", "property": "relaxed structure and formation energy", "method": {"name": "r²SCAN", "program": "dft", "known_error": "On compounds of Pa to Cm in our tests, with or without rVV10, it missed over 50 measured formation enthalpies by 0.07 to 0.08 eV per atom and 147 volumes by 2.2% on average. Its competing phases and elements may have used any of our builds. Put on one zero, their energies agreed within 0.13 meV per atom in nine of ten, but about one magnetic run in fifty ended in another state."}, "notes": ["A learned potential took the relaxation's first steps, and DFT finished it. No distortion of lower symmetry was looked for, except any that an order of spins or orbitals brings, so the crystal may be unstable against one.", "The values with spin–orbit coupling rest on a further run, with no atom moved and the spins started along c. All the others leave it out. With Pa to Cm we haven't tested the coupling's effect on the formation energy against measurement, and it can differ much between functionals and between programs.", "The hull is built from a list of measured and predicted phases of these elements, in the same method. Most of those were relaxed by a learned potential and then loosely by DFT, which in a few left the potential's cell as it was.", "In our tests the cohesive energies of 22 transition metals missed by 0.4 eV per atom on average, and a compound carries its elements' errors in proportion.", "In our tests the cohesive energies of Th to Cm missed by up to 1 eV per atom.", "Through its 6 O, Y shares edges with 3 Cr, and corners with 6 Pa. Through its 6 O, Cr shares edges with 3 Y, and corners with 6 Pa. Through its 6 O, Pa shares corners with 6 Y and 6 Cr.", "Our list of phases has no other structure of this formula, so none was compared.", "Few compounds of Pa have been made, so a missing competing phase is likelier than usual.", "Protactinium has no stable isotope, so this crystal is radioactive.", "Its gap is called direct or indirect in the zone of the magnetic cell, which is twice as large as the crystal's primitive cell and folds its bands.", "r²SCAN can choose the wrong magnetic order, or give one to a crystal that really has none."], "caution": "Some of these results are doubtful; see the notes after them.", "structure": {"cell": {"a": 5.302, "c": 4.755}, "sites": [["Y", "1a", 0, 0, 0], ["Cr", "1c", "1/3", "2/3", 0], ["Pa", "1f", "2/3", "1/3", 0.5], ["O", "6l", 0.0248, 0.3763, 0.2325]], "relaxed_in": "r²SCAN", "before_relaxation": {"source": "a calculated one from the Alexandria database", "space_group": "P312", "cell": {"a": 5.361, "c": 4.793}, "sites": [["Y", "1a", 0, 0, 0], ["Cr", "1c", "1/3", "2/3", 0], ["Pa", "1f", "2/3", "1/3", 0.5], ["O", "6l", 0.0219, 0.3739, 0.2345]]}}, "values": {"formation_energy_eV_per_atom": -3.17, "energy_above_hull_meV_per_atom": 238, "cohesive_energy_eV_per_atom": 6.62, "band_gap_eV": 0.37, "gap_is_direct": false, "least_direct_gap_eV": 0.66, "density_g_per_cm3": 6.71, "volume_Å3_per_atom": 12.86, "magnetic_order": "antiferromagnetic", "kind_of_order_is_decided_in_this_method": true, "net_moment_μB_per_formula_unit": 0.0, "formation_energy_with_spin_orbit_eV_per_atom": -3.184, "band_gap_with_spin_orbit_eV": 0.35, "dimensions_of_bonding": 3, "is_polar": false, "nearest_neighbours_Å": {"Cr–O": 1.94, "Pa–O": 2.2, "Y–O": 2.23}, "neighbours": {"Y": "6 O at 2.23 Å [YO₆ octahedron, angles 78 to 97°]", "Cr": "6 O at 1.94 Å [CrO₆ octahedron, angles 86 to 93°]", "Pa": "6 O at 2.20 Å [PaO₆ octahedron, angles 83 to 98°]", "O": "1 Cr at 1.94 Å, 1 Pa at 2.20 Å and 1 Y at 2.23 Å"}, "shortest_distances_of_other_pairs_Å": {"Y–Cr": 3.06, "Y–Pa": 3.88, "Cr–Pa": 3.88}, "lowest_mixture_of_other_formulas": [{"formula": "YPaO4", "space_group": "I4_1/amd", "share_of_atoms": 0.667, "formation_energy_eV_per_atom": -4.019, "structure_is_from": "the Materials Project"}, {"formula": "CrO2", "space_group": "P4_2/mnm", "share_of_atoms": 0.333, "formation_energy_eV_per_atom": -2.185, "structure_is_from": "the Materials Project"}], "energy_above_that_mixture_meV_per_atom": 238}, "notes_on_the_results": {"notes": ["The formation energy is relative to hcp Y (ferromagnetic in r²SCAN, unlike the real metal; the moments lower that metal by about 40 meV per Y atom), antiferromagnetic bcc Cr, tetragonal Pa and O₂ molecules.", "Spin–orbit coupling changes the gap by at most a third, and on average narrows the direct gaps by under a third of the least one, so the bands are taken not to be inverted by it.", "Without a U, the gap in r²SCAN of a compound with moments on an open d shell can be several times too narrow."]}, "run_times": {"relaxation_and_ground_state": ["The learned potential PET-OMat, first guess at the structure, which DFT may not use (9 atoms): 8 s on 4 vCPUs (AMD EPYC).", "r²SCAN single point, 9 runs: from 8 s (9 atoms, 150 k-points, light settings) to 39 s (18 atoms, 75 k-points, spin-polarised, light settings) on 4 vCPUs (Intel Xeon), summing to 3.3 min.", "r²SCAN single point, 8 runs (spin-polarised): from 8 s (18 atoms, 96 k-points, light settings) to 74 s (18 atoms, 600 k-points) on 16 vCPUs, summing to 2.9 min.", "r²SCAN relaxation (9 atoms, 392 k-points, spin-polarised, 6 steps): 10 s on 16 vCPUs (AMD EPYC).", "r²SCAN single point with band energies, 2 runs (18 atoms, 600 k-points, spin-polarised): 59 s (bands at 72 k-points) and 66 s (bands at 22 k-points) on 16 vCPUs (Intel Xeon).", "r²SCAN single point with band energies (18 atoms, 75 k-points, bands at 10 k-points, spin-polarised): 33 s on 4 vCPUs (Intel Xeon).", "r²SCAN+SOC single point with band energies, 2 runs (18 atoms, 75 k-points): 14 s (with a search for the band edges over many further k-points) and 41 s (bands at 10 k-points) on 16 vCPUs.", "Together these used 1.9 vCPU-hours."]}}